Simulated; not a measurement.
{"formula": "RbCl", "space_group": "Fm-3m", "property": "the optical frequencies, with the atoms that move in each", "method": {"name": "lattice dynamics at Γ, starting from the crystal as relaxed in r²SCAN+rVV10", "program": "our DFT code", "run_in": "r²SCAN+rVV10", "as_run": ["Our DFT code calculated the vibrations at Γ from displacements in r²SCAN+rVV10, for the relaxed crystal."], "in_general": "The harmonic frequencies at the zone centre of the primitive cell are calculated in the ground state's own method and magnetic order, for a metal or an insulator. They leave out the longitudinal shift, anharmonicity and the rest of the zone, so they can't show that a crystal is stable. Against 15 or more crystals' measurements, r²SCAN's and HSE06's highest frequency was typically 2 or 3% off, more if soft. Our DFT code gives the force constants, or VASP the forces on displaced atoms, from which our own scripts take them. The scripts impose the crystal's symmetry and the acoustic sum rule, and find the modes."}, "notes": ["Our DFT code calculated the vibrations at Γ from displacements in r²SCAN+rVV10, for the relaxed crystal."], "structure": {"cell": {"a": 6.547}, "sites": [["Rb", "4a", 0, 0, 0], ["Cl", "4b", 0.5, 0.5, 0.5]], "relaxed_in": "r²SCAN+rVV10", "starting_structure": "a measured one from the Crystallography Open Database"}, "values": {"lowest_optical_vibration_at_Γ_in_cm⁻¹": 127, "highest_vibration_at_Γ_without_the_longitudinal_shift_in_cm⁻¹": 127}, "notes_on_the_results": {"notes": ["Optical vibrations at Γ in cm⁻¹: 127 (×3). Its kinetic energy is 71% Cl and 29% Rb. In a polar crystal these are the transverse frequencies.", "Each element's frequency in cm⁻¹, if one of its atoms moved in every primitive cell, all in step, with the other atoms held, as a root mean square over sites and directions: Rb 69 and Cl 107. The root mean square of all the frequencies at Γ, with the three acoustic ones as zero, is 90 cm⁻¹."]}, "run_times": {"this_calculation": ["Our DFT code, r²SCAN+rVV10 finite-difference Γ-point phonons with their ground state (2 atoms, 5×5×5 k-mesh): 43 s on 4 vCPUs (Intel Xeon)."]}}